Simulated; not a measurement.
{"formula": "LuBiO4", "space_group": "P2_1/c", "property": "refractive index and optical absorption", "method": {"name": "r²SCAN by independent particles, moved to HSE06's gap, without excitons, local fields, phonons or spin–orbit coupling", "program": "dft", "known_error": "In our tests on 54 crystals with direct gaps over 1.2 eV, it missed the refractive index measured below the gap by 3% on average, while Abbe numbers were about a quarter too high, and absorption near the edge was often only half the measured."}, "notes": ["If p, d or f levels of Bi form a band edge, spin–orbit coupling mixes them, which can brighten a weak or forbidden transition, though not one that parity forbids, and can shrink the spread between polarisations.", "r²SCAN puts lutetium's filled 4f level too high, so it may form the valence top here or mix into it, where a real crystal's doesn't.", "The onsets share the error of HSE06's gap. In our tests on 150 semiconductors to which it gave 1 to 4 eV, HSE06 missed the measured gap by 0.3 eV on average, and was up to about 1 eV too narrow in ionic ones.", "The remaining notes are on the crystal's structure and ground state.", "The gap in r²SCAN is typically 20 to 30% too narrow, by our tests."], "values": {"refractive_index_at_long_wavelengths": 2.27, "electronic_permittivity": 5.16, "refractive_index_at_589_nm": 2.47, "refractive_index_at_589_nm_by_polarisation": {"at 36° from c": 2.42, "along b": 2.47, "at 43° from a": 2.53}, "birefringence_at_long_wavelengths": 0.09, "birefringence_at_589_nm": 0.109, "abbe_number": null, "onset_of_direct_absorption_at_1_per_μm_eV": 2.28, "onset_above_band_gap_eV": 0.16, "onset_of_direct_absorption_at_10_per_μm_eV": 2.88, "direct_absorption_at_589_nm_per_μm": 0, "efficiency_of_an_ideal_solar_cell_0.5_μm_thick_by_direct_absorption_percent": 16.2}, "structure": {"cell": {"a": 7.676, "b": 5.371, "c": 7.655, "beta": 96.28}, "sites": [["Lu", "4e", 0.1364, 0.2327, 0.3794], ["Bi", "4e", 0.338, 0.7309, 0.1768], ["O", "4e", 0.1036, 0.5154, 0.1702], ["O", "4e", 0.1672, 0.0179, 0.108], ["O", "4e", 0.3272, 0.5855, 0.9235], ["O", "4e", 0.4165, 0.0971, 0.8222]], "relaxed_in": "r²SCAN", "starting_structure": "a guess, made by putting other elements into another crystal's structure, and relaxing or resizing it with learned potentials"}, "ground_state": {"method": "r²SCAN", "program": "dft", "energy_above_hull_meV_per_atom": 0, "magnetic_order": "none"}, "notes_on_the_results": {"notes": ["Every transition is moved up by 0.97 eV, which makes the least direct gap 2.16 eV, as in HSE06. The band gap in HSE06 is 2.12 eV, and without phonons nothing is absorbed between the two.", "The transition across r²SCAN's least direct gap, at Γ, is weak: its Kane energy 2|p|²/m is 0.32 eV, as a mean over polarisations. The first transition at that point whose mean Kane energy is 1 eV or more lies 0.41 eV higher.", "Some polarisation reaches 1 per μm at 2.18 eV, and at 2.51 eV all of them do, a spread of 0.33 eV. The first polarisation lies along b and the last at 5° from a, 90° apart.", "Up to 9 eV, the mean ε₂, smoothed, has a peak of 4.3 at 4.0 eV.", "The mean index rises by 0.2179 from 656 to 486 nm, for an Abbe number of 6.8, which doesn't count, since the crystal absorbs at or near those wavelengths.", "Sunlight (AM1.5G) offers 12.2 mA/cm² above the band gap of 2.12 eV, of which a film 500 nm thick on a mirror, with no reflection at its front, absorbs 9.7. With only the radiative loss of a perfect absorber with that gap, a film's efficiency would be 16.2%."]}, "run_times": {"this_property": ["HSE06 single point with band energies (24 atoms, 54 k-points, bands at 7 k-points): 81 s on 16 vCPUs (AMD EPYC).", "r²SCAN single point with independent-particle optics, 2 runs (24 atoms, 54 k-points): 40 s (1 k-point for the optics, 51 empty bands) and 32 min (89 empty bands) on 4 vCPUs (AMD EPYC).", "Together these used 2.5 vCPU-hours."]}}